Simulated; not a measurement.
{"formula": "Ta2Te3Se", "space_group": "P-6m2", "property": "magnetic ground state among collinear orders", "method": {"name": "r²SCAN+rVV10", "program": "dft", "known_error": "On metals with no moment on V to Ni or in an f shell in our tests, it told rightly whether a magnet has a net moment or is an antiferromagnet in 4 of 7, gave moments to 7 of 18 that have no magnetic order, and made weak magnets' moments several times too large. Its competing phases and elements may have used any of our builds. Put on one zero, their energies agreed within 0.13 meV per atom in nine of ten, but about one magnetic run in fifty ended in another state."}, "notes": ["The moments are spins alone, and a site's is that within a sphere whose radius is about 0.4 of its atom's shortest bond.", "A label such as Ta1 counts that element's sites, in the structure's order.", "The values with spin–orbit coupling rest on a further run, with no atom moved and the spins started along c. All the others leave it out.", "The magnetic orders were compared without spin–orbit coupling, which is strong on Ta, and can change which is lowest.", "r²SCAN+rVV10 can give a metal moments that are too large, or that the real one lacks, and can choose the wrong order."], "caution": "Some of these results are doubtful; see the notes after them.", "values": {"magnetic_order": "ferromagnetic", "kind_of_order_is_decided_in_this_method": false, "net_moment_μB_per_formula_unit": 1.49, "magnetisation_T": 0.11, "site_moments_μB": {"Ta1": 0.42, "Ta2": 0.41, "Ta3": 0.42}, "spin_polarisation_at_fermi_level_percent": -21, "with_spin_orbit": {"sizes_of_spin_moments_μB": {"Ta": 0.31}, "net_spin_moment_μB_per_formula_unit": 1.09}, "without_it_on_the_same_k_points": {"sizes_of_spin_moments_μB": {"Ta": 0.42}, "net_spin_moment_μB_per_formula_unit": 1.49}, "list_of_orders": [{"order": "parallel spins", "energy_meV_per_magnetic_atom": 0}, {"order": "spins opposed in none of the Ta1–Ta3 pairs at 7.07 Å and all of the Ta2–Ta3 pairs at 7.41 Å", "energy_meV_per_magnetic_atom": 0.7}, {"order": "spins opposed in half of the Ta1–Ta3 pairs at 7.07 Å and half of the Ta2–Ta3 pairs at 7.41 Å", "energy_meV_per_magnetic_atom": 1.3}]}, "structure": {"cell": {"a": 3.621, "c": 27.703}, "sites": [["Ta", "1a", 0, 0, 0], ["Ta", "1b", 0, 0, 0.5], ["Ta", "2h", "1/3", "2/3", 0.2435], ["Te", "2g", 0, 0, 0.177], ["Te", "2g", 0, 0, 0.3101], ["Te", "2h", "1/3", "2/3", 0.4335], ["Se", "2h", "1/3", "2/3", 0.0583]], "relaxed_in": "r²SCAN+rVV10", "starting_structure": "a calculated one from the Alexandria database"}, "ground_state": {"method": "r²SCAN+rVV10", "program": "dft", "energy_above_hull_meV_per_atom": 38}, "notes_on_the_results": {"notes": ["By their coarse meshes of k-points, the list's energies can be several meV off.", "The polarisation is averaged over about 0.1 eV, and is negative since it favours the minority spin.", "The crystal's relaxation began in space group P3m1 with 12 atoms in the primitive cell, and ended within 0.03 Å of the higher symmetry of space group P-6m2.", "The magnetic order is undecided, since the lowest states are too close to rank with confidence. One of them has a net moment of 0.7 μB per formula unit, and the values are for another.", "This is the lowest state found from ten collinear starts. The list's distances and energies, per Ta, are from rougher runs with fewer k-points, on the structure relaxed from parallel spins. With the two compared states relaxed and with the full k-points, the best other state lies 1.3 meV per Ta higher. The list leaves out further states, from +1.6 up.", "The Ta ions lie on a symmetry axis and, by a rough count from the net moment, may have their d level partly filled, and no run started from a Jahn–Teller distortion that alternates from ion to ion. So r²SCAN+rVV10 could have missed a gap that needs such a distortion, or an order of the orbitals or charges.", "Spin–orbit coupling takes the ground state's density of states at the Fermi level from 0.43 to 0.63 per eV per atom. So large a change may come from a sharp peak, and is then unreliable."]}}